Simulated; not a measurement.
{"reaction": "[Ru(H₂O)₆]³⁺ + H₂P₂O₇²⁻ ⇌ [Ru(H₂P₂O₇)(H₂O)₅]⁺ + H₂O", "what": "Binding of H₂P₂O₇²⁻, to give Ru(III) with 1 × pyrophosphate, at a net charge of +1", "ligand": {"name": "pyrophosphate", "as_a_neutral_molecule": "H₄P₂O₇", "SMILES_without_its_movable_protons,_and_with_its_donors_numbered": "[O-:1]P([O-:2])(=[O:3])OP([O-:4])([O-:5])=[O:6]"}, "about": "An equilibrium in water at 25 °C and infinite dilution, of the sort that decides what wet etches, cleans and polishes dissolve and keep in solution. A complex here has one central atom, and is given in its lowest form found, with whatever number of bound waters that has. Ions and ligands are crossed to fill series, so many of these species would really precipitate, polymerise or react further, or form too slowly to be seen, and none of that is considered.", "series": ["Binding of H₂P₂O₇²⁻, to give M(III) with 1 × pyrophosphate, at a net charge of +1", "Binding of L, with a charge of −2, to give Ru(III) with 1 × L, at a net charge of +1", "Binding of H₂P₂O₇²⁻, to give Ru(III) with n × pyrophosphate, at a net charge of +3 − 2n"], "method": {"solvent": "There are two models of the water, both inside a continuum. The fuller one gives each solute 12 explicit outer waters, beyond any that are bound to its centre. The other has no outer waters. The continuum has no hydrogen bonds, and hydrates small or highly charged ions too weakly, so without outer waters a reaction that neutralises charge is often too favourable by many powers of ten.", "structures": "The learned potential OrbMol-v2, with a cheap continuum and corrections from DFT, searched the number of bound waters, the donors, the protons' places, the shape and the conformation. The lowest forms were then relaxed in B3LYP-D4 by PySCF, in C-PCM water with SMD's radii, with def2-SVP on H to F, def2-TZVP on heavier atoms (less the main groups' f functions), and diffuse functions on N, chalcogens and halogens. They were ranked by their free energy in ωB97M-V, the main method, less 8 kJ/mol for each bound water, which is our estimate of its gain from outer waters. The lowest was given outer waters, as were any close second and any likely form with one or two more bound waters, which may last only among outer ones. The lowest of those was then taken, by that method and the potential's vibrations, or by DFT's own where those were in doubt. It's used in every method. The model with no outer waters uses the form from which that cluster was begun, which needn't be its own lowest. Except under its clusters, a species is described below as it is with no outer waters.", "outer_waters": "The learned potential searched about 250 arrangements of the outer waters on that form, and B3LYP-D4 relaxed the whole of the likeliest cluster in which the solute keeps its protons and ligands. Its vibrations are from one-sided differences of DFT's forces, less the potential's estimate of their anharmonic error. A solute X has the chemical potential of X(H₂O)₁₂, less that of (H₂O)₁₂ at a twelfth of the liquid's concentration. One minimum so stands for the liquid's many arrangements. Bound waters may come off as it relaxes, which leaves more than 12 outer ones, and those further ones are subtracted at water's own chemical potential. The solute's conformation isn't searched again among the waters, so it may keep an inner hydrogen bond that they would really open. A free ligand, or an ion with only water's ligands, usually has the mean of two or three independent searches. Any CCSD(T) value with outer waters is ωB97M-V's, plus what CCSD(T) changes in the reaction without them, in which each proton is for this counted as H₃O⁺ less H₂O. There is none if a species has another form among the waters.", "free_energies": "All methods share the terms for nuclear motion: a rigid rotor with B3LYP-D4's unscaled harmonic vibrations, from differences of its forces, with Grimme's free-rotor entropy for modes under about 100 cm⁻¹. Small imaginary wavenumbers, which waters' nearly free turns often give, count as real. The terms include the spin's multiplicity and the symmetry number, which for a complex and its clusters is that of its donors on the nearest ideal polyhedron, halved if it's chiral and its ligand isn't. A linear complex has the whole molecule's, if that is larger. Other forms, conformers and orbital degeneracy aren't counted. Solutes are at 1 mol/L, and water is the pure liquid.", "open_forms": "Where one of the free ligand's lowest forms was closed by a hydrogen bond from an acidic OH, its open conformers were searched too, and the lowest was also given outer waters, unless it lay far higher.", "energies": "Final energies are single points by PySCF, in the def2-TZVPD basis with density fitting, in SMD's continuum of water at 25 °C, with SMD18's radii for Br and I and at least 2 Å for each metal. Elements past Kr have def2's scalar-relativistic core potentials, and there is no other relativity, no spin–orbit coupling and no counterpoise correction. The second continuum is C-PCM, with 1.2 times the van der Waals radii (1.32 Å for H, and at least 2.4 Å for metals) and no surface tensions. The values in a vacuum are on the same structures. There most ions with two or more negative charges don't bind their last electrons, which only the basis holds in. Open shells are unrestricted. Several fillings of the centre's open shell were tried where its levels lie close.", "water": "With outer waters, a water molecule's chemical potential is the step from (H₂O)₁₂ to (H₂O)₁₃, by the means of about 16 searches of each. Without them, it's that of one molecule in the continuum, at 55.34 mol/L.", "properties": "Charges, spins and Wiberg's bond orders are of ωB97M-V's orbitals in SMD, in intrinsic atomic orbitals that are built on the free atoms' Hartree–Fock orbitals. The frontier levels are that calculation's too, where the lowest empty one is often a diffuse state, and the dipole is about the centre of mass.", "tests": "Of 464 species that were searched again with twice the starts, 13 came out over 14 kJ/mol lower with outer waters, which is 2.5 powers of ten in a constant, and 13 as much higher. The largest fall was 25 kJ/mol. Of 925 searches of outer waters on ions that had several, 1 ended over 25 kJ/mol above their middle one, or the lower of two. Such a stray is left out, but wouldn't be noticed in a complex with a ligand, which nearly always has only one. In 189 reactions with no outer waters, ωB97M-V/def2-QZVPPD was 2.9 kJ/mol from the main method on average (4.2% of their free energies' mean size). In 189 reactions with no outer waters, ωB97M-V by Psi4 was 0.9 kJ/mol from the main method on average (1.3% of their free energies' mean size).", "runs": "The runs below include those on rival forms, whose warnings needn't apply to the forms that are used."}, "results": [{"model": "with 12 outer waters", "equation": "[Ru(H₂O)₆]³⁺ + H₂P₂O₇²⁻ ⇌ [Ru(H₂P₂O₇)(H₂O)₅]⁺ + H₂O", "known_error": "Against 553 binding constants that were measured, or follow from measured constants, ωB97M-V's values with 12 outer waters were 2.5 powers of ten off on average (50% of their mean size), with a mean error of +1.8. The other methods' average misses were: PBE0-D3(BJ) 3.3, r²SCAN-D4 2.9, CCSD(T) 2.5 (on 131). Between like-charged cases that differ only in the ion or the ligand, the 2741 changes were off by 67% of their measured mean size, and 92% of the 1754 of a power of ten or more had the right sign. Within one oxidation state, the 2708 changes were off by 67% of their measured mean size, and 92% of the 1736 of a power of ten or more had the right sign. The check of ωB97M-V, whose marks were 2 powers of ten, 50% and 85%, was missed. For the 172 with a ligand that we class, like this one, as binding by two donors, the mean error was +2.3, with a standard deviation of 1.8. For the 22 with this case's charges, the mean error was +1.6, with a standard deviation of 1.7. For the 2 with this ligand, the mean error was +4.5. Too few have this ion to give an error for those.", "scatter": "Independent searches of one solute's outer waters scatter by about 6 kJ/mol, which here is a standard deviation of about 1.3 in the value.", "log₁₀ K of binding": {"ωB97M-V": 5.0, "PBE0-D3(BJ)": 5.5, "r²SCAN-D4": 4.8}, "agreement": "The 3 methods agree in sign, and span 0.7, or 14% of ωB97M-V's value. They share the structures and the model of the water, whose errors aren't in that spread."}, {"model": "with no outer waters", "equation": "[Ru(H₂O)₆]³⁺ + H₂P₂O₇²⁻ ⇌ [Ru(H₂P₂O₇)(H₂O)₅]⁺ + H₂O", "known_error": "Against 553 binding constants that were measured, or follow from measured constants, ωB97M-V's values with no outer waters were 9.3 powers of ten off on average (185% of their mean size), with a mean error of +9.3. The other methods' average misses were: PBE0-D3(BJ) 10.0, r²SCAN-D4 10.1, LC-ωPBE-D3(BJ) 10.4, CCSD(T) 9.1 (on 188). Between like-charged cases that differ only in the ion or the ligand, the 2741 changes were off by 121% of their measured mean size, and 93% of the 1754 of a power of ten or more had the right sign. Within one oxidation state, the 2708 changes were off by 120% of their measured mean size, and 93% of the 1736 of a power of ten or more had the right sign. The check of ωB97M-V, whose marks were 2 powers of ten, 50% and 85%, was missed. For the 172 with a ligand that we class, like this one, as binding by two donors, the mean error was +9.8, with a standard deviation of 4.6. For the 22 with this case's charges, the mean error was +14.4, with a standard deviation of 6.3. For the 2 with this ligand, the mean error was +19.2. Too few have this ion to give an error for those.", "log₁₀ K of binding": {"ωB97M-V": 20.0, "PBE0-D3(BJ)": 21.7, "r²SCAN-D4": 22.0, "LC-ωPBE-D3(BJ)": 20.4}, "agreement": "The 4 methods agree in sign, and span 2.0, or 10% of ωB97M-V's value. They share the structures and the model of the water, whose errors aren't in that spread.", "in_another_continuum": {"ωB97M-V in C-PCM": 33.6}}], "free_energy's_parts_kJ_per_mol": {"ωB97M-V energy in a vacuum": -2490.2, "ωB97M-V SMD solvation": 2353.5, "B3LYP-D4 nuclear motion, with spin and symmetry": 22.5, "total with no outer waters": -114.3, "ωB97M-V change to the model with outer waters": 85.9, "total with 12 outer waters": -28.3}, "species": [{"species": "[Ru(H₂O)₆]³⁺", "spin": "doublet", "spins_tried": ["doublet"], "ωB97M-V_⟨S²⟩": 0.752, "coordination_number": 6, "shape": "octahedral", "bonds_to_the_centre": [{"donor": "H₂O", "B3LYP-D4_lengths_Å": [2.025, 2.026, 2.033, 2.034, 2.084, 2.084], "ωB97M-V_bond_orders": [0.41, 0.41, 0.41, 0.41, 0.35, 0.35]}], "ωB97M-V_charges_e": {"Ru": 1.47, "H₂O, on average": 0.26}, "ωB97M-V_spin_on_the_centre": 0.92, "most_positive_proton": {"on": "O", "ωB97M-V_charge_e": 0.459, "B3LYP-D4_bond_length_Å": 0.975}, "ωB97M-V_levels_eV": {"highest filled": -10.667, "lowest empty": -1.834}, "ωB97M-V_dipole_D": 0.03, "ωB97M-V_SMD_solvation_energy_kJ_per_mol": -1990.6, "B3LYP-D4_zero_point_energy_kJ_per_mol": 409.2, "symmetry_number": 24, "searched": {"relaxations by the learned potential": 396, "constitutions ranked by DFT": 6, "forms that DFT began to relax": 10}, "its_clusters_with_outer_waters": [{"hydrogen_bonds_given_to_the_outer_waters": 12, "hydrogen_bonds_taken_from_them": 2, "ωB97M-V_charge_on_them_e": 0.99, "B3LYP-D4_bonds_to_the_centre_Å": {"H₂O": [2.018, 2.02, 2.039, 2.05, 2.105, 2.11]}, "ωB97M-V_chemical_potential_less_that_with_no_outer_waters_kJ_per_mol": -108.7}, {"hydrogen_bonds_given_to_the_outer_waters": 12, "hydrogen_bonds_taken_from_them": 2, "ωB97M-V_charge_on_them_e": 0.98, "B3LYP-D4_bonds_to_the_centre_Å": {"H₂O": [2.026, 2.027, 2.041, 2.057, 2.096, 2.103]}, "ωB97M-V_chemical_potential_less_that_with_no_outer_waters_kJ_per_mol": -104.3}, {"hydrogen_bonds_given_to_the_outer_waters": 12, "hydrogen_bonds_taken_from_them": 2, "ωB97M-V_charge_on_them_e": 1.02, "B3LYP-D4_bonds_to_the_centre_Å": {"H₂O": [2.021, 2.027, 2.031, 2.058, 2.094, 2.121]}, "ωB97M-V_chemical_potential_less_that_with_no_outer_waters_kJ_per_mol": -104.6}]}, {"species": "H₂P₂O₇²⁻", "spin": "singlet", "the_ligands'_movable_protons_are_on": {"phosphoryl O": 2}, "most_positive_proton": {"on": "O", "ωB97M-V_charge_e": 0.428, "B3LYP-D4_bond_length_Å": 0.972}, "ωB97M-V_most_negative_donor's_charge_e": -1.14, "ωB97M-V_levels_eV": {"highest filled": -9.952, "lowest empty": 0.912}, "ωB97M-V_dipole_D": 10.64, "ωB97M-V_SMD_solvation_energy_kJ_per_mol": -898.4, "B3LYP-D4_zero_point_energy_kJ_per_mol": 131.8, "symmetry_number": 2, "searched": {"relaxations by the learned potential": 440, "constitutions ranked by DFT": 2, "forms that DFT began to relax": 4}, "other_forms": [{"form": "H₂P₂O₇²⁻", "spin": "singlet", "the_ligands'_movable_protons_are_on": {"phosphoryl O": 2}, "conformation": "closed by a hydrogen bond from an acidic OH to another of its oxygens", "free_energy_above_it_with_no_outer_waters_kJ_per_mol": {"ωB97M-V": -12.5, "PBE0-D3(BJ)": -14.8, "r²SCAN-D4": -15.2, "LC-ωPBE-D3(BJ)": -12.5}}], "forms_compared_with_outer_waters": {"about": "Each is from its own search, and as DFT left it. Their free energies are by ωB97M-V and the learned potential's vibrations, and are unsure by about 10 kJ/mol. ", "forms": [{"form": "H₂P₂O₇²⁻", "spin": "singlet", "the_ligands'_movable_protons_are_on": {"phosphoryl O": 2}, "free_energy_kJ_per_mol": 0}, {"form": "H₂P₂O₇²⁻", "spin": "singlet", "the_ligands'_movable_protons_are_on": {"phosphoryl O": 2}, "conformation": "closed by a hydrogen bond from an acidic OH to another of its oxygens", "free_energy_kJ_per_mol": 14}]}, "its_clusters_with_outer_waters": [{"hydrogen_bonds_given_to_the_outer_waters": 2, "hydrogen_bonds_taken_from_them": 11, "ωB97M-V_charge_on_them_e": -0.43, "ωB97M-V_chemical_potential_less_that_with_no_outer_waters_kJ_per_mol": -61.5}, {"hydrogen_bonds_given_to_the_outer_waters": 2, "hydrogen_bonds_taken_from_them": 11, "ωB97M-V_charge_on_them_e": -0.42, "ωB97M-V_chemical_potential_less_that_with_no_outer_waters_kJ_per_mol": -47.9}, {"hydrogen_bonds_given_to_the_outer_waters": 2, "hydrogen_bonds_taken_from_them": 12, "ωB97M-V_charge_on_them_e": -0.45, "ωB97M-V_chemical_potential_less_that_with_no_outer_waters_kJ_per_mol": -57.3}]}, {"species": "[Ru(H₂P₂O₇)(H₂O)₅]⁺", "spin": "doublet", "spins_tried": ["doublet"], "ωB97M-V_⟨S²⟩": 0.753, "coordination_number": 6, "shape": "octahedral", "opposite_each_other": ["H₂O and H₂O", "H₂O and H₂O", "H₂O and phosphoryl O of H₂P₂O₇"], "bonds_to_the_centre": [{"donor": "phosphoryl O of H₂P₂O₇", "B3LYP-D4_lengths_Å": [1.992], "ωB97M-V_bond_orders": [0.5]}, {"donor": "H₂O", "B3LYP-D4_lengths_Å": [2.018, 2.062, 2.069, 2.088, 2.099], "ωB97M-V_bond_orders": [0.45, 0.36, 0.35, 0.36, 0.34]}], "ωB97M-V_charges_e": {"Ru": 1.42, "H₂P₂O₇": -1.35, "H₂O, on average": 0.19}, "ωB97M-V_spin_on_the_centre": 0.92, "the_ligands'_movable_protons_are_on": {"phosphoryl O": 2}, "most_positive_proton": {"on": "O", "ωB97M-V_charge_e": 0.452, "B3LYP-D4_bond_length_Å": 0.974}, "ωB97M-V_levels_eV": {"highest filled": -10.0, "lowest empty": -1.303}, "ωB97M-V_dipole_D": 24.6, "ωB97M-V_SMD_solvation_energy_kJ_per_mol": -504.7, "B3LYP-D4_zero_point_energy_kJ_per_mol": 478.9, "symmetry_number": 4, "searched": {"relaxations by the learned potential": 528, "constitutions ranked by DFT": 54, "forms that DFT began to relax": 15}, "other_forms": [{"form": "[Ru(H₂P₂O₇)(H₂O)₄]⁺", "spin": "doublet", "shape": "octahedral", "donors": {"phosphoryl O of H₂P₂O₇": 2, "H₂O": 4}, "the_ligands'_movable_protons_are_on": {"phosphoryl O": 2}, "free_energy_above_it_with_no_outer_waters_kJ_per_mol": {"ωB97M-V": -17.2, "PBE0-D3(BJ)": -12.4, "r²SCAN-D4": -11.0, "LC-ωPBE-D3(BJ)": -15.9}}], "B3LYP-D4_harmonic_wavenumbers_cm⁻¹": "51 67 99 100 114 139 148 160 167 173 183 186 197 204 214 234 243 248 255 293 298 332 334 342 386 405 414 421 427 434 447 457 462 481 488 514 525 531 559 589 682 714 785 790 797 855 864 888 911 956 986 1012 1033 1039 1083 1180 1188 1197 1591 1598 1602 1622 1637 2553 3072 3392 3703 3706 3740 3741 3744 3758 3766 3781 3782", "B3LYP-D4_atoms_Å": "Ru 0.000 0.000 0.000; O 1.525 1.083 -0.684; P 1.959 1.304 -2.141; O 2.820 2.630 -2.202; O 0.849 1.254 -3.127; O 3.116 0.246 -2.426; P 3.497 -1.168 -1.678; O 2.462 -2.169 -2.103; O 4.912 -1.470 -2.328; O 3.694 -0.930 -0.219; O -1.281 1.005 -1.325; O 0.136 -1.504 -1.339; O -0.224 1.459 1.440; O 1.432 -0.887 1.234; O -1.594 -1.002 0.858; H 2.297 3.449 -2.274; H 1.066 -1.827 -1.649; H 4.890 -1.733 -3.265; H -0.757 1.159 -2.152; H -2.074 0.505 -1.586; H -0.423 -1.399 -2.128; H -1.135 1.741 1.635; H 0.212 1.283 2.293; H 1.217 -1.799 1.496; H 2.308 -0.938 0.740; H -2.242 -1.398 0.249; H -1.374 -1.682 1.520", "forms_compared_with_outer_waters": {"about": "Each is from its own search, and as DFT left it. Their free energies are by ωB97M-V and the learned potential's vibrations, and are unsure by about 10 kJ/mol. ", "forms": [{"form": "[Ru(H₂P₂O₇)(H₂O)₅]⁺", "spin": "doublet", "shape": "octahedral", "donors": {"phosphoryl O of H₂P₂O₇": 1, "H₂O": 5}, "the_ligands'_movable_protons_are_on": {"phosphoryl O": 2}, "free_energy_kJ_per_mol": 0}, {"form": "[Ru(H₂P₂O₇)(H₂O)₄]⁺", "spin": "doublet", "shape": "octahedral", "donors": {"phosphoryl O of H₂P₂O₇": 2, "H₂O": 4}, "the_ligands'_movable_protons_are_on": {"phosphoryl O": 2}, "free_energy_kJ_per_mol": 30}]}, "its_clusters_with_outer_waters": [{"hydrogen_bonds_given_to_the_outer_waters": 9, "hydrogen_bonds_taken_from_them": 6, "ωB97M-V_charge_on_them_e": 0.51, "B3LYP-D4_bonds_to_the_centre_Å": {"phosphoryl O of H₂P₂O₇": [2.018], "H₂O": [2.024, 2.035, 2.056, 2.077, 2.103]}, "ωB97M-V_chemical_potential_less_that_with_no_outer_waters_kJ_per_mol": -84.6}], "the_first_cluster's_B3LYP-D4_atoms_Å": "Ru 0.000 0.000 0.000; O 1.569 0.971 -0.817; P 2.294 1.006 -2.154; O 3.189 2.293 -2.185; O 1.447 0.873 -3.380; O 3.412 -0.138 -2.142; P 3.632 -1.482 -1.246; O 2.581 -2.480 -1.639; O 5.034 -1.954 -1.762; O 3.664 -1.098 0.209; O -1.332 1.024 -1.265; O 0.125 -1.558 -1.286; O -0.157 1.572 1.284; O 1.297 -0.945 1.319; O -1.532 -0.968 0.969; H 2.631 3.181 -2.186; H 1.039 -1.953 -1.401; H 5.786 -1.275 -1.598; H -1.250 0.767 -2.198; H -2.274 0.845 -0.994; H -0.230 -1.390 -2.212; H -1.066 1.759 1.649; H 0.557 1.642 2.000; H 0.943 -1.843 1.533; H 2.212 -1.059 0.926; H -2.432 -0.851 0.590; H -1.318 -1.918 1.153; O -2.683 2.022 2.048; H -2.913 2.965 2.075; H -2.899 1.686 2.933; O 5.562 2.097 -0.634; H 5.114 1.863 0.210; H 4.816 2.239 -1.251; O 1.724 4.350 -2.195; H 1.046 4.058 -2.854; H 1.251 4.314 -1.323; O 1.817 1.855 2.944; H 2.642 1.591 2.461; H 1.780 1.271 3.717; O 1.398 -4.535 -0.231; H 2.051 -5.110 0.194; H 1.925 -3.839 -0.691; O -3.599 0.428 -0.025; H -3.510 1.060 0.726; H -4.527 0.441 -0.303; O -0.029 3.137 -3.958; H -0.898 3.042 -3.540; H 0.428 2.279 -3.790; O -0.165 -3.217 1.548; H 0.351 -3.775 0.906; H -0.251 -3.742 2.358; O 0.435 4.168 0.205; H -0.422 4.620 0.199; H 0.231 3.249 0.477; O 4.131 1.169 1.596; H 4.781 0.944 2.279; H 3.982 0.327 1.094; O -0.423 -1.024 -3.779; H 0.232 -0.280 -3.754; H -1.259 -0.641 -4.085; O 6.849 -0.166 -1.401; H 7.469 -0.384 -0.688; H 6.392 0.672 -1.110"}], "run_times": ["a search by a learned potential (OrbMol-v2, with a cheap continuum), with single points by B3LYP-D4 in C-PCM water in PySCF, 3 runs (3 to 19 atoms): 18 to 195 s each on 8 vCPUs (AMD EPYC).", "relaxation of the likeliest forms by B3LYP-D4 in C-PCM water, in PySCF, 4 runs (11 to 19 atoms): 53 to 863 s each on 8 vCPUs (AMD EPYC).", "a search by a learned potential (OrbMol-v2, with a cheap continuum), with single points and forces by B3LYP-D4 in C-PCM water in PySCF (19 atoms): 160 s on 8 vCPUs (Intel Xeon).", "relaxation of the likeliest forms by B3LYP-D4 in C-PCM water, in PySCF (3 atoms): 17 s on 4 vCPUs (AMD EPYC).", "vibrations by B3LYP-D4 in C-PCM water, in PySCF (3 atoms): 5 s on 4 vCPUs (AMD EPYC).", "def2-TZVPD single points in PySCF, in four functionals in SMD water, and in ωB97M-V also in C-PCM and a vacuum, 8 runs (3 to 19 atoms): 11 to 653 s each on 4 vCPUs (AMD EPYC, Intel Xeon).", "vibrations by B3LYP-D4 in C-PCM water, in PySCF, 3 runs (11 to 19 atoms): 110 to 388 s each on 16 vCPUs (AMD EPYC).", "a search of outer waters by a learned potential (OrbMol-v2, with a cheap continuum), 11 runs (47 to 63 atoms): 605 to 1,364 s each on 32 vCPUs (AMD EPYC, Intel Xeon).", "relaxation with outer waters by B3LYP-D4 in C-PCM water, in PySCF, 9 runs (47 to 55 atoms): 502 to 1,447 s each on 16 vCPUs (AMD EPYC, Intel Xeon).", "vibrations with outer waters by B3LYP-D4 in C-PCM water, in PySCF, 22 runs (47 to 63 atoms): 1,202 to 3,508 s each on 32 vCPUs (AMD EPYC, Intel Xeon).", "def2-TZVPD single points in PySCF, in three functionals in SMD water, 9 runs (47 to 55 atoms): 880 to 2,246 s each on 16 vCPUs (AMD EPYC, Intel Xeon).", "a search by a learned potential (OrbMol-v2, with a cheap continuum), with single points by B3LYP-D4 in C-PCM water in PySCF (11 atoms): 107 s on 16 vCPUs (AMD EPYC).", "a search by a learned potential (OrbMol-v2, with a cheap continuum), with single points and forces by B3LYP-D4 in C-PCM water in PySCF, 3 runs (11 to 27 atoms): 88 to 2,506 s each on 16 vCPUs (AMD EPYC).", "relaxation of the likeliest forms by B3LYP-D4 in C-PCM water, in PySCF, 2 runs (27 atoms): 2,107 to 3,397 s each on 16 vCPUs (AMD EPYC).", "def2-TZVPD single points in PySCF, in four functionals in SMD water, and in ωB97M-V also in C-PCM and a vacuum, 4 runs (24 to 27 atoms): 1,064 to 1,277 s each on 8 vCPUs (AMD EPYC, Intel Xeon).", "vibrations by B3LYP-D4 in C-PCM water, in PySCF, 2 runs (24 to 27 atoms): 978 to 1,206 s each on 32 vCPUs (AMD EPYC).", "relaxation with outer waters by B3LYP-D4 in C-PCM water, in PySCF, 2 runs (60 to 63 atoms): 2,249 to 2,362 s each on 32 vCPUs (AMD EPYC).", "def2-TZVPD single points in PySCF, in three functionals in SMD water, 2 runs (60 to 63 atoms): 1,688 to 3,518 s each on 32 vCPUs (AMD EPYC)."]}